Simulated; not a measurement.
{"fragment": "MoO2F", "formula": "MoO2F", "covered_by": "O*, 12 in the cell, or 10.7 a nm²", "face": "Mo(110)", "about": "Part of a network of reactions for the thermal atomic layer deposition of Mo on itself. The slab was cut from the crystal at rev-vdW-DF2's lattice (a = 3.149 Å), and is 6.7 Å thick, with its lowest 50% of atoms held. In rev-vdW-DF2's tests of this slab with Cl, CO and an adatom, a finer k-mesh than the energies' moved an energy of adsorption by up to 0.03 eV (1.5%), a wider cell (where the site was the same) by 0.02 eV (0.8%), and more held layers by 0.02 eV (0.9%), where the percentages are of those energies' mean size. ", "method": "Plane-wave PAW DFT in our DFT code. rev-vdW-DF2 made the structures and vibrations, from starts that learned potentials proposed, and r²SCAN+rVV10, optB88-vdW and RPBE are single points on those structures. optB88-vdW is close kin to rev-vdW-DF2, so their agreement shows little. RPBE has no dispersion, so it binds large fragments too weakly, to the slab and to each other. A star marks what is adsorbed. Energies are electronic, with no zero-point energy unless they say so. PET-MAD ran with D3 dispersion. The slab is Mo64, with its lowest 32 atoms held, in a cell of 1.12 nm² by 22.5 Å, with a dipole correction. Its k-mesh is 2×2 shifted for structures and 3×3 for energies, which are extrapolated from a Gaussian smearing of 0.2 eV. Each energy had a search for lower electronic states. rev-vdW-DF2's also tested for a magnet, and the other methods have spin only where it found one. In a bond or a structure the slab's atoms are marked (s) and the layer's (l), and z is from the slab's highest atom under the layer alone. Atoms count as bonded within 1.22 times the sum of their covalent radii plus 0.1 Å, and hollows of different stacking aren't told apart. Wavenumbers are with the slab held still, so by the reduced mass the stretch of a bond to one of its atoms is too low, by up to about half where that atom is much the lighter. The layer is held still too, so the stretch of a heavy atom's bond to one of its light atoms can be several times too low. The layer's copies are spectators, and whatever the equation names is added to them. Every structure has that same count, which stay whole on the slab but are arranged anew, and its energy is taken against the layer alone, as its own search arranged it, which needn't be the lowest way. What is added can squeeze the spectators into the rest of a small cell, which can cost more than on a wide face at this coverage. Only a metal atom that is added, bare or in a complex, may bond to spectators, and not if one of its ligands is their like. Any other bond to one counts as another species, and so as another step. Whether such a layer would form, or last at a process's temperature, isn't tested here.", "the_layer_alone_in_rev-vdW-DF2": {"copies_by_their_bonds": {"O to 3 Mo": 11, "O to 4 Mo": 1}}, "known_errors": ["Against 9 binding energies of H, O and small molecules on Ru, Rh and Ir, derived from measurements, the mean absolute error was 0.33 eV (29% of the mean size) in rev-vdW-DF2, 0.49 (43%) in r²SCAN+rVV10, 0.33 (29%) in optB88-vdW and 0.29 (25%) in RPBE. In rev-vdW-DF2, all of them were too strong. RPBE's error is mostly that of NH₃ and two alkanes, which it binds too weakly or not at all. In rev-vdW-DF2, 7 differences between them of over 0.2 eV (0.61 on average) were 25% off, and 100% had the right sign. So rev-vdW-DF2 missed our pass mark (0.2 eV and 25%, with differences under 50% off and 85% right in sign). Trends between faces are barely tested. No measured case had a halogen, a precursor or a large ligand, or was on Mo or a compound.", "In all 26 whole reactions that were checked against tabulated enthalpies (of metal halides, carbonyls and RuO₄), all four methods put the way from the gaseous precursor to the film too far uphill, by a mean 1.6 to 1.9 eV a molecule (47% to 57% of the mean size). Their spread doesn't show this error, and how it's shared among the steps is unknown.", "That check is of clean faces. Among spectators only two values were checked, water's binding among O on Ru and CO's barrier to burning among O on Rh (with 0.44 of a layer, against the measured 0.5), and the mean absolute error was 0.18 eV (20% of the mean size) in rev-vdW-DF2, 0.33 (37%) in r²SCAN+rVV10, 0.18 (21%) in optB88-vdW and 0.27 (30%) in RPBE. These are too few for a pass.", "A lower arrangement may exist. A fragment that is no step's reactant has seldom had such a start.", "Of 161 random states and tops on covered faces, a search twice as long from another seed found one lower by over 0.1 eV for 29 (18%), by 1.12 eV at most, and only a higher one for 25. It found one for 1 of the 2 that had none.", "In 14 random cases with no spin in the narrower cells, VASP's r²SCAN+rVV10 gave the saddles' heights over their two ends within 0.008 eV of this program's on average (1.0% of their mean size), and 0.04 eV at worst."], "search": "The learned potential PET-MAD relaxed 56 starts, and then 48 changes to the lowest. Some were set aside, as it bonded to a spectator (22 starts); it broke up (7 starts). Another learned potential relaxed the lowest again. DFT relaxed 5 of the proposed structures.", "reaction": "MoO2F(g) → MoO2F*", "its_energy_eV": {"covered": {"rev-vdW-DF2": -4.03, "r²SCAN+rVV10": -4.38, "optB88-vdW": -3.93, "RPBE": -2.43, "range": "1.95 eV, 53% of their mean size (0.45 eV without RPBE)", "signs": "agree"}, "clean": {"rev-vdW-DF2": -5.31, "r²SCAN+rVV10": -5.7, "optB88-vdW": -5.28, "RPBE": -3.82}}, "rise_from_the_clean_face_eV": {"rev-vdW-DF2": 1.28, "r²SCAN+rVV10": 1.32, "optB88-vdW": 1.35, "RPBE": 1.39, "range": "0.11 eV, 8% of their mean size (0.07 eV without RPBE)", "signs": "agree"}, "in_rev-vdW-DF2": {"bonded": "Mo to 4 Mo; O to 3 Mo; O to 2 Mo", "bonded_on_the_clean_face": "Mo to 4 Mo; O to 3 Mo (×2)", "bonds_to_the_slab_Å": {"Mo1–Mo(s)": [2.65, 2.74, 2.74, 3.0], "O3–Mo(s)": [2.07, 2.27, 2.33], "O4–Mo(s)": [2.11, 2.15]}, "own_bonds_Å": {"Mo1–F2": 1.84, "Mo1–O3": 1.97, "Mo1–O4": 1.92}, "bader_charge_e": -1.15, "bader_charges_e": {"Mo1": 1.48, "F2": -0.57, "O3": -1.05, "O4": -1.0}, "work_function_eV": {"the_layer_alone": 5.94, "with_it": 6.17}, "wavenumbers_cm-1": "69 98 140 147 165 240 327 392 425 542 581 681", "to_the_nearest_spectators_Å": ["O4–O(l) 2.78", "O3–O(l) 2.99", "Mo1–O(l) 3.17"], "structure_Å": "Mo1 0.00 0.00 1.87; F2 -0.86 0.56 3.41; O3 0.30 -1.85 1.28; O4 1.84 0.33 1.46; Mo(s) -1.57 1.34 0.08; Mo(s) -0.84 -1.23 -0.32; Mo(s) 1.12 1.48 -0.15; Mo(s) 1.94 -1.12 -0.12; Mo(s) 0.06 -3.73 -0.08; O(l) 3.22 -2.05 1.11; O(l) 1.39 -4.64 1.10; O(l) -3.05 0.43 1.13"}, "run_times": ["a search for a fragment's layers with the learned potential PET-MAD (89 atoms): 1,288 s on 16 vCPUs (AMD EPYC).", "anneals by molecular dynamics, and relaxations with a learned potential, and not DFT (76 atoms): 125 s on one shared H100.", "relaxations with a learned potential, and not DFT, 2 runs (76 to 80 atoms): 2 s each on one shared H100.", "rev-vdW-DF2 relaxation of a slab in our DFT code, 10 runs (76 to 80 atoms): 40 to 401 s each on 16 vCPUs (AMD EPYC, Intel Xeon).", "rev-vdW-DF2 single point on a slab in our DFT code, with a search for lower electronic states, 3 runs (76 to 80 atoms): 17 to 406 s each on 16 vCPUs (AMD EPYC).", "a search for a fragment's poses with the learned potential PET-MAD (68 atoms): 347 s on 16 vCPUs (AMD EPYC).", "a search for a fragment's poses among spectators with the learned potential PET-MAD (80 atoms): 508 s on 16 vCPUs (Intel Xeon).", "r²SCAN+rVV10 single point on a slab in our DFT code, with a search for lower electronic states, 2 runs (76 to 80 atoms): 117 to 167 s each on 16 vCPUs (AMD EPYC).", "optB88-vdW single point on a slab in our DFT code, with a search for lower electronic states, 2 runs (76 to 80 atoms): 35 to 231 s each on 16 vCPUs (AMD EPYC, Intel Xeon).", "RPBE single point on a slab in our DFT code, with a search for lower electronic states, 2 runs (76 to 80 atoms): 31 to 49 s each on 16 vCPUs (AMD EPYC).", "rev-vdW-DF2 force constants of an adsorbate by finite differences in our DFT code (80 atoms): 415 s on 16 vCPUs (AMD EPYC)."]}